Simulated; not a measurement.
{"material": "amorphous SiO₂/largely crystalline HfO₂ with an oxide layer of 50% Ca and 50% Mg, at 10.9×10¹⁴ cations/cm²", "family": "thinner and thicker dipole layers between amorphous silica and largely crystalline hafnia", "design": {"dopant": "Ca", "codopant": "Mg", "share": 50, "cations": 12}, "added_cations_1e14_per_cm2": {"Ca": 5.44, "Mg": 5.44}, "method": "Learned potentials made this structure. NEP89 quenched the two films, and PET-MAD relaxed them, and then, with every mass set to 25 u, melted the middle of the stack at 5000 K, held it at 3200 K for 4.5 ps, cooled it to 1400 K in 9 ps and then to 100 K, and relaxed it. r²SCAN at 500 eV (PAW, Γ point, dipole correction) then relaxed it for up to 12 steps, towards 0.12 eV/Å. Atoms tagged 0 stayed where the potentials put them, and those tagged 2 moved as one body. The undoped stacks' and crystalline oxides' values were calculated beforehand in the DFT code, with the same PAW files. A threshold shift is the vacuum step of a blank, which is the same stack with a layer of HfO₂, less this stack's. The blank's layer has as many cations as this one. What HSE06 adds to the blank is taken from a blank with eight. No cell was tested for whether bonds still join the silica to the hafnia.", "check_against_measurements": "At this dose the method failed its check. With La, Al and Y, mean shifts from the blank were 0.37 V off, where predicting no shift gives 0.29, though the three came out in the measured order. From the stack with no layer, which wasn't the check's zero, they were 0.20 V off. The measured values were interpolated or scaled from other doses, and the other elements and quantities are unchecked at this one. No measured shift was compared for Ca. Measured with Mg alone, in other stacks: −0.2 V (Ritzenthaler et al., ICICDT 2015) and −0.5 V (Sato et al., VLSI Symposium 2008), both at unknown doses.", "limits": "There is no silicon channel, gate metal or fixed charge, and the layer was put at the interface by hand. The potentials have no explicit long-range electrostatics. PET-MAD's energies favour large dipoles more than r²SCAN's do, so it probably exaggerates differences between layers. The slab's free faces can set its gap. The melt's height is fixed by an assumed volume for each oxide, which the added thickness mostly repeats.", "note": "This is one small glass. Its step scatters from glass to glass by 0.6 to 1.2 V, depending on the layer, so only the mean of many is a prediction. A state's shares are as the DFT code divides it among the atoms, and another division would give other shares.", "zero_of_the_shifts": "The blank only adds HfO₂ to HfO₂, which should shift nothing, yet its vacuum step lies 0.41 ± 0.05 V from that of the stack with no layer, for an unknown cause. So the zero of these shifts is unsure by about that much, and those from the blank were mostly more negative than the measured ones.", "threshold_shift_of_all_cells_V": {"mean": -1.0, "standard_error": 0.08, "cells": 127, "mean_from_the_stack_with_no_layer": -0.579}, "r2SCAN": {"vacuum_step_hafnia_less_silica_eV": -0.134, "slab_gap_eV": 4.152, "highest_filled_state_shares": {"O": 0.94, "Si": 0.01, "Hf": 0.03, "Ca": 0.01, "Mg": 0.01}, "lowest_empty_state_shares": {"O": 0.67, "Si": 0.2, "Hf": 0.02, "Ca": 0.08, "Mg": 0.03}, "threshold_shift_V": -1.118, "largest_force_left_eV_per_angstrom": 0.085, "dopants": {"Ca": {"effective_coordination_number": 4.36, "oxygen_bond_angstrom": 2.318, "share_of_its_oxygens_on_Si": 0.82, "share_of_its_oxygens_on_Hf": 0.27}, "Mg": {"effective_coordination_number": 4.26, "oxygen_bond_angstrom": 1.991, "share_of_its_oxygens_on_Si": 0.56, "share_of_its_oxygens_on_Hf": 0.52}}, "Si_O_Si_bridges": 38, "oxygens_on_one_Si": 20, "O_O_bonds": 0}, "structure_from_the_learned_potentials": {"cell_angstrom": [10.5, 10.5, 29.0], "elements": "O O O O Si O O Si Si Si O O Si O O O O Si Si O O O O O Si Si O Si O O O O O Si Si Si O Si Si Si Si O O O O O O Si O O O O O O O O O O Si Si Si O O Si O O Si O O O Si O O O Hf O O Hf O O O Hf O O Hf O Hf Hf O O O O Hf Hf Hf O O O Hf Hf O O O O O O O Hf Hf Hf Hf O O Hf Hf O O O O Hf O O Hf Hf O Hf O Hf O O O Hf O O O O O O Hf O O O O O Ca O Mg O O Mg O O Mg Mg O Mg Ca Mg Ca O Ca O O Ca O O Ca O", "tags": "010010111110011101101110100110101000000001110010011010100001000001101110212112121222212221121112211222222211111112221111121121121212121222221211111111111111111111111111", "positions_angstrom": [[6.782, 2.084, 7.325], [9.35, 7.228, 13.03], [2.41, 1.189, 8.122], [6.141, 0.869, 5.085], [2.334, 7.688, 15.039], [6.708, 7.78, 6.354], [3.675, 8.65, 15.123], [10.398, 2.104, 10.773], [10.412, 5.088, 9.632], [8.942, 8.613, 12.212], [1.006, 5.877, 10.457], [4.824, 8.987, 5.206], [7.979, 6.825, 6.772], [3.656, 0.48, 10.442], [4.673, 6.422, 9.298], [8.93, 5.704, 10.049], [10.348, 5.186, 8.007], [2.326, 0.49, 9.585], [8.468, 7.213, 9.689], [9.706, 1.882, 7.728], [1.266, 1.268, 10.522], [7.52, 9.289, 12.342], [6.962, 7.379, 10.171], [5.014, 4.557, 7.522], [5.068, 10.339, 10.872], [10.426, 5.354, 6.392], [1.465, 5.712, 5.94], [7.384, 1.949, 15.314], [1.995, 9.404, 9.266], [2.702, 5.34, 8.217], [10.415, 3.501, 10.008], [10.083, 3.88, 5.835], [8.604, 2.886, 15.884], [9.359, 0.531, 8.562], [7.016, 2.098, 5.712], [4.957, 0.007, 5.813], [5.346, 5.989, 5.264], [6.513, 0.741, 8.182], [1.21, 9.049, 7.845], [5.143, 7.518, 5.873], [9.977, 2.309, 6.181], [9.362, 8.268, 10.613], [0.337, 4.321, 14.799], [2.121, 6.971, 13.603], [9.336, 6.486, 5.896], [7.905, 10.429, 8.201], [4.902, 8.687, 10.838], [2.366, 6.455, 7.09], [0.948, 1.643, 5.846], [5.445, 0.47, 12.307], [6.11, 0.636, 9.793], [7.331, 5.355, 6.961], [6.14, 7.051, 16.749], [8.602, 1.874, 5.372], [4.263, 3.989, 10.143], [1.222, 7.476, 7.636], [6.362, 3.542, 5.312], [3.753, 7.246, 6.736], [2.174, 0.802, 6.526], [5.427, 7.131, 10.531], [5.979, 4.816, 6.242], [10.334, 9.829, 8.121], [5.356, 10.391, 7.411], [4.13, 4.898, 8.838], [1.809, 9.721, 6.498], [8.33, 7.431, 17.96], [4.954, 4.337, 11.649], [3.577, 0.885, 5.706], [9.274, 1.058, 10.092], [1.099, 8.672, 15.415], [7.709, 7.3, 16.429], [8.545, 7.534, 8.091], [7.623, 5.64, 22.088], [0.167, 1.883, 17.999], [2.371, 6.759, 22.385], [0.601, 1.283, 15.132], [3.57, 4.627, 18.864], [9.373, 1.507, 22.386], [0.559, 7.212, 18.221], [7.621, 8.166, 21.896], [9.438, 4.31, 20.031], [4.121, 4.175, 23.485], [4.113, 2.919, 21.902], [5.872, 8.132, 23.848], [2.371, 1.51, 22.386], [6.393, 1.046, 16.272], [5.873, 6.758, 22.38], [4.12, 9.424, 23.483], [2.374, 5.325, 23.915], [6.267, 3.061, 14.793], [8.352, 5.919, 15.801], [0.618, 8.165, 21.899], [7.785, 8.556, 19.695], [6.074, 0.546, 18.449], [4.159, 2.929, 19.794], [5.874, 5.323, 23.908], [0.619, 2.916, 21.904], [4.016, 7.111, 18.311], [7.617, 3.305, 19.841], [5.872, 1.508, 22.385], [9.372, 2.88, 23.856], [2.369, 8.132, 23.854], [5.871, 0.072, 23.911], [2.372, 0.074, 23.912], [4.121, 0.393, 22.093], [7.621, 2.916, 21.901], [5.994, 9.638, 20.064], [9.488, 5.827, 18.675], [4.536, 2.669, 16.22], [0.458, 2.924, 19.7], [4.271, 8.62, 19.722], [4.634, 9.639, 17.906], [9.628, 9.549, 19.759], [0.621, 9.421, 23.483], [7.622, 9.42, 23.482], [9.372, 0.07, 23.913], [7.933, 1.023, 14.09], [2.2, 6.806, 20.201], [6.001, 7.071, 20.034], [0.514, 2.916, 16.184], [9.335, 7.003, 20.272], [7.622, 0.391, 22.094], [2.232, 6.022, 18.213], [5.523, 5.632, 18.544], [9.371, 8.129, 23.851], [0.784, 8.436, 19.86], [5.42, 4.389, 16.906], [7.623, 4.174, 23.481], [7.629, 4.923, 18.357], [9.371, 5.323, 23.91], [5.796, 4.257, 20.004], [0.622, 4.172, 23.488], [2.314, 2.174, 20.193], [5.871, 2.883, 23.853], [5.824, 1.732, 20.25], [0.622, 0.389, 22.093], [0.624, 5.638, 22.094], [2.37, 2.883, 23.858], [9.374, 6.757, 22.381], [4.113, 8.168, 21.899], [9.372, 1.792, 20.307], [4.121, 5.642, 22.094], [7.586, 2.05, 18.377], [4.07, 1.373, 14.768], [1.152, 7.594, 11.67], [2.561, 3.225, 16.152], [7.333, 4.348, 16.454], [3.915, 3.925, 12.821], [9.822, 2.226, 12.252], [4.56, 8.107, 16.728], [10.093, 9.586, 12.907], [8.05, 8.529, 15.439], [9.918, 0.912, 13.681], [4.955, 2.245, 13.251], [0.69, 4.549, 18.182], [9.86, 8.41, 14.649], [6.36, 9.771, 14.227], [9.157, 0.698, 18.641], [9.088, 5.078, 13.802], [4.41, 1.889, 18.043], [2.445, 4.806, 14.318], [6.19, 3.31, 11.86], [7.695, 9.926, 18.205], [7.516, 1.426, 11.731], [5.291, 5.98, 11.707], [2.543, 6.478, 16.171], [2.452, 0.1, 15.676], [2.438, 9.468, 19.71]]}, "structure_after_r2SCAN": {"cell_angstrom": [10.5, 10.5, 29.0], "elements": "O O O O Si O O Si Si Si O O Si O O O O Si Si O O O O O Si Si O Si O O O O O Si Si Si O Si Si Si Si O O O O O O Si O O O O O O O O O O Si Si Si O O Si O O Si O O O Si O O O Hf O O Hf O O O Hf O O Hf O Hf Hf O O O O Hf Hf Hf O O O Hf Hf O O O O O O O Hf Hf Hf Hf O O Hf Hf O O O O Hf O O Hf Hf O Hf O Hf O O O Hf O O O O O O Hf O O O O O Ca O Mg O O Mg O O Mg Mg O Mg Ca Mg Ca O Ca O O Ca O O Ca O", "tags": "010010111110011101101110100110101000000001110010011010100001000001101110212112121222212221121112211222222211111112221111121121121212121222221211111111111111111111111111", "positions_angstrom": [[6.782, 2.084, 7.325], [9.444, 7.264, 12.917], [2.41, 1.189, 8.122], [6.141, 0.869, 5.085], [2.514, 7.829, 14.803], [6.708, 7.78, 6.354], [3.863, 8.77, 14.879], [10.448, 2.128, 10.752], [10.451, 5.1, 9.627], [9.007, 8.652, 12.133], [1.05, 5.912, 10.414], [4.824, 8.987, 5.206], [7.979, 6.825, 6.772], [3.681, 0.444, 10.436], [4.681, 6.422, 9.282], [8.969, 5.701, 10.059], [10.348, 5.186, 8.007], [2.351, 0.483, 9.586], [8.497, 7.206, 9.683], [9.706, 1.882, 7.728], [1.306, 1.266, 10.525], [7.576, 9.31, 12.24], [6.988, 7.344, 10.157], [5.014, 4.557, 7.522], [5.104, 10.314, 10.858], [10.426, 5.354, 6.392], [1.465, 5.712, 5.94], [7.501, 1.993, 15.124], [2.0, 9.397, 9.264], [2.702, 5.34, 8.217], [10.499, 3.51, 9.967], [10.083, 3.88, 5.835], [8.742, 2.95, 15.625], [9.359, 0.531, 8.562], [7.016, 2.098, 5.712], [4.957, 0.007, 5.813], [5.346, 5.989, 5.264], [6.513, 0.741, 8.182], [1.21, 9.049, 7.845], [5.143, 7.518, 5.873], [9.977, 2.309, 6.181], [9.404, 8.296, 10.526], [0.46, 4.438, 14.608], [2.255, 7.114, 13.376], [9.336, 6.486, 5.896], [7.905, 10.429, 8.201], [4.936, 8.668, 10.809], [2.366, 6.455, 7.09], [0.948, 1.643, 5.846], [5.491, 0.446, 12.28], [6.116, 0.637, 9.778], [7.331, 5.355, 6.961], [6.277, 7.137, 16.521], [8.602, 1.874, 5.372], [4.259, 3.971, 10.117], [1.222, 7.476, 7.636], [6.362, 3.542, 5.312], [3.753, 7.246, 6.736], [2.174, 0.802, 6.526], [5.454, 7.114, 10.514], [5.979, 4.816, 6.242], [10.334, 9.829, 8.121], [5.356, 10.391, 7.411], [4.13, 4.898, 8.838], [1.809, 9.721, 6.498], [8.465, 7.53, 17.753], [5.011, 4.313, 11.588], [3.577, 0.885, 5.706], [9.317, 1.077, 10.082], [1.278, 8.791, 15.222], [7.849, 7.364, 16.232], [8.545, 7.534, 8.091], [7.776, 5.767, 21.844], [0.324, 1.983, 17.774], [2.524, 6.886, 22.14], [0.798, 1.374, 14.985], [3.712, 4.716, 18.61], [9.526, 1.635, 22.142], [0.702, 7.311, 17.963], [7.774, 8.293, 21.652], [9.591, 4.424, 19.804], [4.274, 4.302, 23.24], [4.266, 3.046, 21.657], [6.024, 8.259, 23.603], [2.524, 1.637, 22.142], [6.539, 1.067, 16.072], [6.026, 6.885, 22.135], [4.273, 9.552, 23.238], [2.527, 5.452, 23.67], [6.37, 3.08, 14.598], [8.51, 5.978, 15.638], [0.771, 8.293, 21.654], [7.926, 8.669, 19.47], [6.205, 0.641, 18.214], [4.304, 3.036, 19.562], [6.027, 5.451, 23.664], [0.772, 3.043, 21.659], [4.156, 7.2, 18.099], [7.764, 3.413, 19.605], [6.025, 1.635, 22.14], [9.525, 3.008, 23.612], [2.522, 8.259, 23.61], [6.024, 0.199, 23.667], [2.525, 0.201, 23.668], [4.274, 0.52, 21.848], [7.774, 3.043, 21.656], [6.122, 9.752, 19.828], [9.64, 5.928, 18.454], [4.629, 2.813, 16.031], [0.608, 3.034, 19.47], [4.414, 8.721, 19.487], [4.764, 9.724, 17.653], [9.779, 9.668, 19.519], [0.774, 9.548, 23.239], [7.775, 9.547, 23.237], [9.525, 0.198, 23.669], [8.045, 1.025, 13.938], [2.333, 6.899, 19.952], [6.154, 7.19, 19.795], [0.669, 3.029, 15.985], [9.5, 7.125, 20.034], [7.775, 0.518, 21.85], [2.377, 6.125, 17.983], [5.664, 5.732, 18.329], [9.524, 8.256, 23.606], [0.911, 8.537, 19.613], [5.594, 4.487, 16.691], [7.776, 4.301, 23.237], [7.774, 5.032, 18.158], [9.523, 5.45, 23.666], [5.934, 4.364, 19.779], [0.775, 4.3, 23.243], [2.462, 2.286, 19.962], [6.023, 3.01, 23.608], [5.98, 1.847, 20.002], [0.775, 0.516, 21.849], [0.776, 5.765, 21.85], [2.523, 3.01, 23.614], [9.526, 6.884, 22.137], [4.266, 8.295, 21.654], [9.511, 1.917, 20.058], [4.274, 5.769, 21.849], [7.716, 2.182, 18.114], [4.151, 1.423, 14.69], [1.214, 7.727, 11.509], [2.69, 3.415, 15.951], [7.503, 4.388, 16.289], [3.985, 3.904, 12.762], [9.876, 2.295, 12.22], [4.678, 8.161, 16.508], [10.177, 9.63, 12.773], [8.207, 8.589, 15.25], [10.043, 0.937, 13.611], [4.996, 2.216, 13.144], [0.839, 4.644, 17.955], [10.031, 8.409, 14.521], [6.441, 9.788, 14.18], [9.296, 0.816, 18.409], [9.186, 5.084, 13.624], [4.522, 1.975, 17.815], [2.539, 4.956, 14.12], [6.241, 3.282, 11.728], [7.84, 10.037, 17.988], [7.575, 1.406, 11.69], [5.33, 5.955, 11.673], [2.735, 6.619, 15.931], [2.613, 0.174, 15.676], [2.572, 9.555, 19.436]]}, "run_times": ["melt and quench of 2 cells with the learned potential PET-MAD, 64 runs (168 atoms): 3,122 to 6,261 s each on 4 vCPUs (AMD EPYC, Intel Xeon).", "r²SCAN relaxation, 127 runs (168 atoms): 114 to 1,164 s each on 16 vCPUs (AMD EPYC, Intel Xeon).", "HSE06 single point, 4 runs (168 atoms): 612 to 856 s each on 16 vCPUs (AMD EPYC, Intel Xeon)."]}